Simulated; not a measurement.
{"property": "binding of a point defect to a dislocation", "host": "InP", "host_structure": "zinc-blende", "dislocation": "perfect 60° dislocation", "burgers_vector": "1/2⟨110⟩, 4.18 Å long", "line": "⟨110⟩", "glide_plane": "{111}", "core": "P core", "form": "glide set, with a 5/7 ring and a single period (rings as seen along the line)", "defect": "interstitial O", "series": ["Interstitials at the perfect 60° dislocation (P core) in InP, by defect", "Interstitial O at the dislocations of InP, by dislocation"], "definition": "The defect's energy in the perfect crystal less that at its best place found at the core, each over the same cell without it, so that a positive value means attraction. The defect is defined by the atoms added and removed, and may take any shape. The main value has the Fermi level 63% of the way up each method's own gap, which is about as near to the middle as the clean cores stay neutral in HSE06, and on each side the charge that HSE06 makes stable there, among those found. The cores' own bands keep their filling.", "cell": "A periodic cell of 576 atoms, 16.7 Å long along the line, has two straight dislocations of opposite sign. Each lies 20 Å from the nearest other, and the cell was strained to cancel its mean stress, except along the line. They were begun undissociated, and the cell is too small for widely split partials. The two cores are chemically unlike, and can carry opposite charges, which shifts each one's electrostatic potential. One dislocation takes the defect.", "method": "Plane-wave PAW DFT in our DFT code, at 0 K, with no vibrations or spin–orbit coupling. Every run has a cutoff of 330 eV (the middle of its fade, and below the program's default for many elements) and Gaussian smearing of 0.01 eV. r²SCAN relaxed the structures, at its own lattice. The values in HSE06 and a dielectric-dependent r²SCAN hybrid (10.3% exact exchange, which is 1/ε∞ in r²SCAN) are single points on those. Each supercell's energy follows our DFT code's search for lower electronic states, magnetic ones included. The reference is a perfect supercell of 576 atoms with the same length along the line. Forces are under 0.02 eV/Å, at the k-point (¼, ¼, ¼). Charged cells have Kumagai and Oba's correction, with r²SCAN's static permittivity (a mean of 12.7), and the two cells are aligned by the potential at the atoms farthest from the cores. A charge counts only where our own test finds its carriers bound to the defect, and not spread through the cell or along a core. A carrier that only a hybrid's own relaxation would trap is missed.", "search": "At the core the learned potential PET-MAD made 96 relaxations, from unlike hollows and other places and from random leaps. At each charge of the main search another learned potential relaxed 76 starts. In 88 more in all, the interstitial had changed places with a near atom. DFT relaxed 12 structures: the lowest of those, and at other charges its own lowest and some with a bond opened. The perfect crystal was searched likewise, with 5 in DFT.", "known_errors": "This kind of calculation missed its small check against measurements. In Si, r²SCAN binds neutral O 44% and neutral B 90% more strongly than measured, and neutral Au 53% more weakly, though measurements average over sites. A weaker check of sites, mostly against images of nitride alloys, passed with 9 of 10: in eight cases in GaN, AlN and diamond (four from one experiment) r²SCAN puts the solute on the observed side of the core, as its size alone would, and in GaN it picks the dislocation that gathers more Al, but not the one that gathers more Mg. Binding energies in other hosts, and the charge levels, are unchecked. In 15 repeats, a cell with 1.8 times the atoms changed r²SCAN's binding by 0.025 eV (3%) on average, and by up to 0.08 eV (20%) for a charged dopant in GaAs. In 5, a longer line changed it by 0.016 eV (1%) on average. In 29 random cases, two searches from different seeds, one twice as wide and neither with exchanges of atoms, gave main values within 0.05 eV in 25. For a vacancy and an interstitial in SiC they differed by 0.6 and 0.7 eV (19 and 66%). In 6 cases the energy at some charge differed by over 0.1 eV, so the other charges and the levels are less sure. On 67 bindings in 14 semiconductors, r²SCAN in VASP differed by 0.024 eV (2%) on average, and at most by 0.18 eV (43%), for Cu in InP. That leaves out five in which VASP ended in another spin state, and those in which it gave no value. In 58 tests of r²SCAN, PBEsol and RPBE on small cells, these settings gave forces within 0.5% of those at 600 eV with the default cores.", "doubts": ["A charged defect's binding here includes the electrostatic potential of a charged line, which depends on the distance to the other core, and in a real crystal on its screening."], "charge": {"at_the_core": 2, "in_the_perfect_crystal": 0}, "binding_energy_eV": {"r²SCAN": 1.38, "HSE06": 1.5, "dielectric-dependent r²SCAN hybrid": 1.33}, "agreement": "All find attraction. They span 0.17 eV, or 12% of their mean size.", "by_charge": {"+2": {"r²SCAN at the core": "1 P + 1 In at 1.63–2.26 Å, 0.0 μB", "r²SCAN in the perfect crystal": "not calculated"}, "0": {"r²SCAN at the core": "1 P at 1.58 Å, 0.0 μB", "r²SCAN in the perfect crystal": "1 P + 1 In at 1.58–2.05 Å, 0.0 μB", "binding_eV": {"r²SCAN": 1.18, "HSE06": 1.11}}, "−2": {"r²SCAN at the core": "leaves electrons in a band", "r²SCAN in the perfect crystal": "leaves electrons in a band"}}, "charge_levels": {"about": "Transitions between the charges that count, in eV above the perfect crystal's valence edge, so with no shallow, hydrogen-like ones. HSE06 has only the charges that r²SCAN makes stable, or nearly so, in or near its gap, at the core or in the crystal. The core's are given only within the window in which the clean core stays neutral, as judged by the clean array's bands and by opening or forming a bond to trap two carriers, with like trials of one.", "r²SCAN": {"crystal's_gap": 1.03, "in_the_perfect_crystal": "none found", "window": [0.53, 0.89], "at_the_core": {"+2/0": 0.75}, "binding_eV_with_the_Fermi_level_at_the_window's_ends": [1.62, 1.18]}, "HSE06": {"crystal's_gap": 1.36, "in_the_perfect_crystal": "none found", "window": [0.81, 1.2], "at_the_core": {"+2/0": 1.05}, "binding_eV_with_the_Fermi_level_at_the_window's_ends": [1.59, 1.11]}}, "by_place": {"about": "r²SCAN's binding at each unlike place that it relaxed, with the charge 0 there and in the perfect crystal. It leaves out 2 where the defect didn't hold that charge or the other dislocation changed, which may be lower.", "columns": ["x from the core's middle (Å)", "y", "the clean site's volume (% over the crystal's)", "nearest atoms", "binding (eV)"], "rows": [[1.0, 1.0, -3.1, "1 P at 1.58 Å", 1.18], [0.8, 1.1, -3.1, "1 P at 1.57 Å", 1.13], [1.4, 0.9, -1.6, "1 P + 1 In at 1.56–2.14 Å", 0.51], [1.4, 0.9, -1.8, "1 P + 1 In at 1.55–2.12 Å", 0.45]]}, "structures_in_r²SCAN": {"about": "Of the main states. Atoms are given in Å from the guest, with z along the line, and at the core y normal to {111}. The crystal's nearest neighbours are 2.56 Å apart. An interstitial's clean site is the six nearest atoms of the clean cell. A Löwdin charge depends on its basis, and suits only a comparison of the two places.", "clean_core": {"period_ang": 4.18, "in_8.35_ang_of_line": {"rings_of_3_4_5_or_7_atoms": {"5": 2, "7": 6}, "atoms_without_their_four_usual_neighbours": {"P bonded to 2 In and 1 P": 2, "P bonded to 3 In and 1 P": 2}}, "shortest_and_longest_bonds_ang": {"In–P": [2.49, 2.72], "P–P": [2.21, 2.21]}, "least_and_greatest_bond_angle_deg": [83, 136]}, "at_the_core": {"ang_from_the_core's_middle": 1.7, "side": "level with its middle", "clean_site's_Voronoi_volume_percent_over_the_crystal's": -3.0, "electron's_potential_energy_at_the_clean_site_over_the_far_atoms'_eV": 0.21, "nearest_atoms": "1 P + 1 In at 1.63–2.26 Å", "host_atoms_that_moved_over_0.3_bonds": 1, "Lowdin_charge_e": -0.71, "moment_added_to_the_cell_muB": 0.0, "charge_correction_eV": 0.22, "atoms": ["O 0.00 0.00 0.00", "P -0.97 0.90 -0.95", "In 1.81 1.35 0.21", "In 0.00 -2.14 0.94", "P -2.98 0.30 -0.47", "P -0.74 0.21 -3.22", "P 1.19 -3.01 -1.08", "P 2.86 0.50 -1.91", "P 2.87 0.49 2.37", "In -0.06 -2.27 -3.11", "P 1.03 3.82 0.00", "P -2.32 -2.94 1.40", "In -3.44 -2.22 -0.70", "In -3.51 1.46 1.78", "In 3.46 -1.97 -1.39", "P 1.09 -2.87 3.11", "In 1.48 1.37 -4.02"]}, "in_the_perfect_crystal": {"nearest_atoms": "1 P + 1 In at 1.58–2.05 Å", "host_atoms_that_moved_over_0.3_bonds": 0, "Lowdin_charge_e": -0.77, "moment_added_to_the_cell_muB": 0.0, "relaxation_volume_from_the_cell's_pressure_ang3": 13.8, "atoms": ["O 0.00 0.00 0.00", "P 0.23 1.51 0.42", "In 0.28 -1.97 0.51", "In -0.98 2.24 -1.67", "P 1.54 -2.42 -1.63", "P -2.21 -2.42 0.53", "In 2.72 2.07 0.51", "In -0.94 2.06 2.62", "P 0.27 1.16 -3.64", "P -3.31 1.16 -1.57", "P 1.52 -2.33 2.67", "In 0.27 -1.40 -3.61", "In -3.29 -1.40 -1.56", "P 3.88 1.13 -1.57", "P -3.32 1.13 2.60", "In 3.90 -1.44 -1.56", "In -3.33 -1.44 2.61"]}}, "run_times": ["r²SCAN relaxation of the host alone in the dipole's cell, with a search for lower electronic states, in our DFT code (576 atoms): 53 s on one H200.", "a search of a defect's sites and shapes, with the learned potential PET-MAD, 2 runs (576 atoms): 333 to 640 s each on 16 vCPUs (AMD EPYC, AMD EPYC 9755).", "r²SCAN relaxation of the defect in the dipole's cell, with a search for lower electronic states, in our DFT code, 12 runs (577 atoms): 54 to 339 s each on one H100.", "relaxations with a learned potential, and not DFT, 9 runs (577 atoms): 9 to 23 s each on one shared H100.", "r²SCAN relaxation of the host after the guest has left, in the dipole's cell, with a search for lower electronic states, in our DFT code, 3 runs (576 atoms): 59 to 107 s each on one H100.", "HSE06 single point of the defect in the dipole's cell, with a search for lower electronic states, in our DFT code, 2 runs (577 atoms): 125 to 126 s each on one H100.", "HSE06 single point of the host alone in the dipole's cell, with a search for lower electronic states, in our DFT code (576 atoms): 116 s on one H100.", "r²SCAN relaxation of carriers that the clean core traps, in the dipole's cell, with a search for lower electronic states, in our DFT code (576 atoms): 379 s on one H200.", "HSE06 single point of carriers that the clean core traps, in the dipole's cell, with a search for lower electronic states, in our DFT code (576 atoms): 240 s on one H200.", "r²SCAN relaxation of carriers that the clean core traps, in the dipole's cell, with a search for lower electronic states, in our DFT code, 7 runs (576 atoms): 55 to 415 s each on one H100.", "HSE06 single point of carriers that the clean core traps, in the dipole's cell, with a search for lower electronic states, in our DFT code, 2 runs (576 atoms): 127 to 142 s each on one H100.", "dielectric-dependent r²SCAN hybrid single point of the defect in the dipole's cell, with a search for lower electronic states, in our DFT code (577 atoms): 155 s on one H100.", "dielectric-dependent r²SCAN hybrid single point of the host alone in the dipole's cell, with a search for lower electronic states, in our DFT code (576 atoms): 153 s on one H100.", "r²SCAN relaxation of the host alone in the perfect supercell, with a search for lower electronic states, in our DFT code (576 atoms): 46 s on one H100.", "r²SCAN relaxation of the defect in the perfect supercell, with a search for lower electronic states, in our DFT code, 5 runs (577 atoms): 53 to 61 s each on one H100.", "HSE06 single point of the defect in the perfect supercell, with a search for lower electronic states, in our DFT code (577 atoms): 139 s on one H100.", "HSE06 single point of the host alone in the perfect supercell, with a search for lower electronic states, in our DFT code (576 atoms): 111 s on one H200.", "dielectric-dependent r²SCAN hybrid single point of the defect in the perfect supercell, with a search for lower electronic states, in our DFT code (577 atoms): 171 s on one H100.", "dielectric-dependent r²SCAN hybrid single point of the host alone in the perfect supercell, with a search for lower electronic states, in our DFT code (576 atoms): 148 s on one H200."]}